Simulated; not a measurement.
{"series": "A free film of monoclinic (P2₁/c) ZrO2 with (-111) faces, 5 layers of cations thick, at its crystal's own lattice, with n × (O replaced by 2 F) on each face of the cell", "what_changes": "the number n", "about": "These values are gathered from the members' own records, and the series may have further members that aren't given here. A pair of members is compared in the methods that have both. The methods disagree on it if two put it in opposite orders, each by more than any stated margin, and it's otherwise too close to tell if one is within that margin. Signs are counted likewise. A percentage is null where the mean size is within the margin. Agreement between methods doesn't show that they're right.", "quantities": [{"quantity": "the mean surface energy of its two faces, against free HF and H2O at 0 K, in J/m²", "methods_and_checks": ["Single points, in VASP unless another code is named, on r²SCAN+rVV10 structures that the learned potential PET-MAD searched, at 0 K with static nuclei. One-shot HSE06 is HSE06's energy and levels on r²SCAN+rVV10's orbitals, without self-consistency. It hasn't been checked against measurements. A search with twice the effort, from another seed, found a lower form, by over 0.02 J/m², in 3 of 34 films with an ending or moved ions that keep their phase. The largest gain was 0.09 J/m², or 8% of their mean surface energy. The records give the forms so found, but a film with no such start may have missed as much."], "members": [{"member": "n = 1", "r²SCAN+rVV10": 0.446, "r²SCAN": 0.265, "PBEsol": 0.293, "LDA": 0.391, "one-shot HSE06": 0.262}, {"member": "n = 2", "r²SCAN+rVV10": -0.169, "r²SCAN": -0.339, "PBEsol": -0.254, "LDA": -0.254, "one-shot HSE06": -0.311}, {"member": "n = 4", "r²SCAN+rVV10": -1.172, "r²SCAN": -1.277, "PBEsol": -1.023, "LDA": -1.262, "one-shot HSE06": -1.037}], "agreement": {"margin": 0.02, "all methods": {"on_each_member's_sign": {"agree": 3, "disagree": 0}, "on_each_pair's_order": {"agree": 3, "disagree": 0}}, "r²SCAN against r²SCAN+rVV10": {"on_each_member's_sign": {"agree": 3, "disagree": 0}, "on_each_pair's_order": {"agree": 3, "disagree": 0}, "mean_difference": -0.152, "mean_absolute_difference_as_percent_of_the_mean_size": 25.5, "mean_absolute_difference_in_changes_between_members_as_percent_of_their_mean_size": 4.7}, "PBEsol against r²SCAN+rVV10": {"on_each_member's_sign": {"agree": 3, "disagree": 0}, "on_each_pair's_order": {"agree": 3, "disagree": 0}, "mean_difference": -0.0297, "mean_absolute_difference_as_percent_of_the_mean_size": 21.7, "mean_absolute_difference_in_changes_between_members_as_percent_of_their_mean_size": 18.7}, "LDA against r²SCAN+rVV10": {"on_each_member's_sign": {"agree": 3, "disagree": 0}, "on_each_pair's_order": {"agree": 3, "disagree": 0}, "mean_difference": -0.0767, "mean_absolute_difference_as_percent_of_the_mean_size": 12.9, "mean_absolute_difference_in_changes_between_members_as_percent_of_their_mean_size": 2.2}, "one-shot HSE06 against r²SCAN+rVV10": {"on_each_member's_sign": {"agree": 3, "disagree": 0}, "on_each_pair's_order": {"agree": 3, "disagree": 0}, "mean_difference": -0.0637, "mean_absolute_difference_as_percent_of_the_mean_size": 25.8, "mean_absolute_difference_in_changes_between_members_as_percent_of_their_mean_size": 19.7}}}, {"quantity": "the film's energy over the compound's usual crystal, against free HF and H2O at 0 K, in meV per cation", "methods_and_checks": ["Single points, in VASP unless another code is named, on r²SCAN+rVV10 structures that the learned potential PET-MAD searched, at 0 K with static nuclei. One-shot HSE06 is HSE06's energy and levels on r²SCAN+rVV10's orbitals, without self-consistency. It hasn't been checked against measurements. A search with twice the effort, from another seed, found a lower form, by over 0.02 J/m², in 3 of 34 films with an ending or moved ions that keep their phase. The largest gain was 0.09 J/m², or 8% of their mean surface energy. The records give the forms so found, but a film with no such start may have missed as much."], "members": [{"member": "n = 1", "r²SCAN+rVV10": 123.5, "r²SCAN": 73.4, "PBEsol": 81.2, "LDA": 108.2, "one-shot HSE06": 72.5}, {"member": "n = 2", "r²SCAN+rVV10": -46.9, "r²SCAN": -94.0, "PBEsol": -70.4, "LDA": -70.4, "one-shot HSE06": -86.2}, {"member": "n = 4", "r²SCAN+rVV10": -324.7, "r²SCAN": -353.7, "PBEsol": -283.3, "LDA": -349.4, "one-shot HSE06": -287.3}], "agreement": {"margin": 3.0, "all methods": {"on_each_member's_sign": {"agree": 3, "disagree": 0}, "on_each_pair's_order": {"agree": 3, "disagree": 0}}, "r²SCAN against r²SCAN+rVV10": {"on_each_member's_sign": {"agree": 3, "disagree": 0}, "on_each_pair's_order": {"agree": 3, "disagree": 0}, "mean_difference": -42.1, "mean_absolute_difference_as_percent_of_the_mean_size": 25.5, "mean_absolute_difference_in_changes_between_members_as_percent_of_their_mean_size": 4.7}, "PBEsol against r²SCAN+rVV10": {"on_each_member's_sign": {"agree": 3, "disagree": 0}, "on_each_pair's_order": {"agree": 3, "disagree": 0}, "mean_difference": -8.13, "mean_absolute_difference_as_percent_of_the_mean_size": 21.7, "mean_absolute_difference_in_changes_between_members_as_percent_of_their_mean_size": 18.7}, "LDA against r²SCAN+rVV10": {"on_each_member's_sign": {"agree": 3, "disagree": 0}, "on_each_pair's_order": {"agree": 3, "disagree": 0}, "mean_difference": -21.2, "mean_absolute_difference_as_percent_of_the_mean_size": 12.8, "mean_absolute_difference_in_changes_between_members_as_percent_of_their_mean_size": 2.1}, "one-shot HSE06 against r²SCAN+rVV10": {"on_each_member's_sign": {"agree": 3, "disagree": 0}, "on_each_pair's_order": {"agree": 3, "disagree": 0}, "mean_difference": -17.6, "mean_absolute_difference_as_percent_of_the_mean_size": 25.8, "mean_absolute_difference_in_changes_between_members_as_percent_of_their_mean_size": 19.7}}}, {"quantity": "the film's gap, in eV", "methods_and_checks": ["Single points, in VASP unless another code is named, on r²SCAN+rVV10 structures that the learned potential PET-MAD searched, at 0 K with static nuclei. One-shot HSE06 is HSE06's energy and levels on r²SCAN+rVV10's orbitals, without self-consistency. The crystals' ionisation energies in HSE06, one-shot or self-consistent, against 9 from photoemission on oxides and GaN: 7% off on average (our mark is 10%), and 3 are too large in size; the changes between them are 71% off (mark 50%), and 24 of 27 go the right way. This missed our marks. A search with twice the effort, from another seed, found a lower form, by over 0.02 J/m², in 3 of 34 films with an ending or moved ions that keep their phase. The largest gain was 0.09 J/m², or 8% of their mean surface energy. The records give the forms so found, but a film with no such start may have missed as much. One-shot gaps are wider than self-consistent ones by 10% in TiO2, 32% in CeO2, and within 5% of them in our other compounds that had both."], "members": [{"member": "n = 1", "r²SCAN+rVV10": 4.28, "one-shot HSE06": 5.45}, {"member": "n = 2", "r²SCAN+rVV10": 4.25, "one-shot HSE06": 5.43}, {"member": "n = 4", "r²SCAN+rVV10": 4.28, "one-shot HSE06": 5.46}], "agreement": {"margin": 0.05, "one-shot HSE06 against r²SCAN+rVV10": {"on_each_member's_sign": {"agree": 3, "disagree": 0}, "on_each_pair's_order": {"agree": 0, "disagree": 0, "too_close_to_tell": 3}, "mean_difference": 1.18, "mean_absolute_difference_as_percent_of_the_mean_size": 27.6, "mean_absolute_difference_in_changes_between_members_as_percent_of_their_mean_size": null}}}, {"quantity": "the crystal's ionisation energy through the film's faces, as their mean, in eV", "methods_and_checks": ["Single points, in VASP unless another code is named, on r²SCAN+rVV10 structures that the learned potential PET-MAD searched, at 0 K with static nuclei. One-shot HSE06 is HSE06's energy and levels on r²SCAN+rVV10's orbitals, without self-consistency. The crystals' ionisation energies in HSE06, one-shot or self-consistent, against 9 from photoemission on oxides and GaN: 7% off on average (our mark is 10%), and 3 are too large in size; the changes between them are 71% off (mark 50%), and 24 of 27 go the right way. This missed our marks. A search with twice the effort, from another seed, found a lower form, by over 0.02 J/m², in 3 of 34 films with an ending or moved ions that keep their phase. The largest gain was 0.09 J/m², or 8% of their mean surface energy. The records give the forms so found, but a film with no such start may have missed as much. One-shot gaps are wider than self-consistent ones by 10% in TiO2, 32% in CeO2, and within 5% of them in our other compounds that had both."], "members": [{"member": "n = 1", "r²SCAN+rVV10": 7.34, "one-shot HSE06": 8.07}, {"member": "n = 2", "r²SCAN+rVV10": 8.64, "one-shot HSE06": 9.37}, {"member": "n = 4", "r²SCAN+rVV10": 9.52, "one-shot HSE06": 10.25}], "agreement": {"margin": 0.05, "one-shot HSE06 against r²SCAN+rVV10": {"on_each_member's_sign": {"agree": 3, "disagree": 0}, "on_each_pair's_order": {"agree": 3, "disagree": 0}, "mean_difference": 0.73, "mean_absolute_difference_as_percent_of_the_mean_size": 8.6, "mean_absolute_difference_in_changes_between_members_as_percent_of_their_mean_size": 0.0}}}, {"quantity": "the energy of the change from the bare film, against free HF and H2O at 0 K, in eV for each (O replaced by 2 F)", "methods_and_checks": ["Single points, in VASP unless another code is named, on r²SCAN+rVV10 structures that the learned potential PET-MAD searched, at 0 K with static nuclei. One-shot HSE06 is HSE06's energy and levels on r²SCAN+rVV10's orbitals, without self-consistency. It hasn't been checked against measurements. A search with twice the effort, from another seed, found a lower form, by over 0.02 J/m², in 3 of 34 films with an ending or moved ions that keep their phase. The largest gain was 0.09 J/m², or 8% of their mean surface energy. The records give the forms so found, but a film with no such start may have missed as much."], "members": [{"member": "n = 1", "r²SCAN+rVV10": -2.539, "r²SCAN": -2.424, "PBEsol": -2.185, "LDA": -2.501, "one-shot HSE06": -2.166}, {"member": "n = 2", "r²SCAN+rVV10": -2.122, "r²SCAN": -2.049, "PBEsol": -1.85, "LDA": -2.144, "one-shot HSE06": -1.876}, {"member": "n = 4", "r²SCAN+rVV10": -1.755, "r²SCAN": -1.674, "PBEsol": -1.458, "LDA": -1.769, "one-shot HSE06": -1.441}], "agreement": {"margin": 0.03, "all methods": {"on_each_member's_sign": {"agree": 3, "disagree": 0}, "on_each_pair's_order": {"agree": 3, "disagree": 0}}, "r²SCAN against r²SCAN+rVV10": {"on_each_member's_sign": {"agree": 3, "disagree": 0}, "on_each_pair's_order": {"agree": 3, "disagree": 0}, "mean_difference": 0.0897, "mean_absolute_difference_as_percent_of_the_mean_size": 4.2, "mean_absolute_difference_in_changes_between_members_as_percent_of_their_mean_size": 5.4}, "PBEsol against r²SCAN+rVV10": {"on_each_member's_sign": {"agree": 3, "disagree": 0}, "on_each_pair's_order": {"agree": 3, "disagree": 0}, "mean_difference": 0.308, "mean_absolute_difference_as_percent_of_the_mean_size": 14.4, "mean_absolute_difference_in_changes_between_members_as_percent_of_their_mean_size": 10.5}, "LDA against r²SCAN+rVV10": {"on_each_member's_sign": {"agree": 3, "disagree": 0}, "on_each_pair's_order": {"agree": 3, "disagree": 0}, "mean_difference": 0.000667, "mean_absolute_difference_as_percent_of_the_mean_size": 1.2, "mean_absolute_difference_in_changes_between_members_as_percent_of_their_mean_size": 7.7}, "one-shot HSE06 against r²SCAN+rVV10": {"on_each_member's_sign": {"agree": 3, "disagree": 0}, "on_each_pair's_order": {"agree": 3, "disagree": 0}, "mean_difference": 0.311, "mean_absolute_difference_as_percent_of_the_mean_size": 14.5, "mean_absolute_difference_in_changes_between_members_as_percent_of_their_mean_size": 16.2}}}, {"quantity": "the mean surface stress, in N/m", "methods_and_checks": ["Single points, in VASP unless another code is named, on r²SCAN+rVV10 structures that the learned potential PET-MAD searched, at 0 K with static nuclei. One-shot HSE06 is HSE06's energy and levels on r²SCAN+rVV10's orbitals, without self-consistency. It hasn't been checked against measurements. A search with twice the effort, from another seed, found a lower form, by over 0.02 J/m², in 3 of 34 films with an ending or moved ions that keep their phase. The largest gain was 0.09 J/m², or 8% of their mean surface energy. The records give the forms so found, but a film with no such start may have missed as much."], "members": [{"member": "n = 1", "r²SCAN+rVV10": 3.06}, {"member": "n = 2", "r²SCAN+rVV10": -0.16}, {"member": "n = 4", "r²SCAN+rVV10": -0.86}]}]}